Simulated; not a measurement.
{"formula": "Sr2TaMoO6", "space_group": "Fm-3m", "property": "band gap", "method": {"name": "HSE06, without phonons or spin–orbit coupling", "program": "dft", "known_error": "In our one test on a magnet of a 4d or 5d metal HSE06's gap was about 2 eV wider than the measured one, and in 44 magnetic insulators of 3d metals it missed by 0.7 eV on average."}, "notes": ["Whether the gap is direct is judged in the zone of the magnetic cell, which is twice as large as the crystal's primitive cell and folds its bands.", "Spin–orbit coupling, which is left out, may change this gap.", "An atomic sphere holds only a third to three quarters of a 4d or 5d ion's spin.", "The remaining notes are on the crystal's structure and ground state.", "The gap in r²SCAN+U may be too narrow, but a U on Mo or W can also open a gap in a crystal that is really a metal.", "r²SCAN+U can choose the wrong magnetic order, or give one to a crystal that really has none."], "caution": "Some of these results are doubtful; see the notes after them.", "values": {"band_gap_eV": 1.36, "gap_type": "indirect", "least_direct_gap_eV": 1.9, "band_gap_with_spin_orbit_eV": null, "sizes_of_the_largest_moments_within_atomic_spheres_μB": {"Mo": 1.55}}, "structure": {"cell": {"a": 8.101}, "sites": [["Sr", "8c", 0.25, 0.25, 0.25], ["Ta", "4a", 0, 0, 0], ["Mo", "4b", 0.5, 0.5, 0.5], ["O", "24e", 0.2433, 0, 0]], "relaxed_in": "r²SCAN+U (U = 2.7 eV on Mo)", "starting_structure": "a calculated one from the Alexandria database"}, "ground_state": {"method": "r²SCAN+U", "program": "dft", "energy_above_hull_meV_per_atom": 22, "band_gap_eV": 1.66, "band_gap_with_spin_orbit_eV": 1.66, "magnetic_order": "antiferromagnetic"}, "notes_on_the_results": {"notes": ["HSE06 can hold up moments and open a false gap in a compound of a 4d or 5d metal that is really a metal, as many ruthenates and molybdates are.", "HSE06 with spin–orbit coupling isn't set up here for magnets. The change that the coupling makes in r²SCAN+U would leave a gap of 1.36 eV, but what it does to this partly filled shell there needn't hold in HSE06.", "The remaining notes are on the crystal's structure and ground state.", "The crystal lies 22 meV per atom above another structure of this formula, one from Alexandria in space group P2_1/c."]}, "run_times": {"this_property": ["HSE06 single point, 2 runs (20 atoms, 32 k-points, spin-polarised): 21 to 26 s each on 16 vCPUs (AMD EPYC).", "PBEsol+U single point (20 atoms, 8 k-points, spin-polarised): 8 s on 4 vCPUs (AMD EPYC).", "Together these used 13 vCPU-minutes."]}}